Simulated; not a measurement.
{"formula": "BaSrPdO3", "space_group": "Imm2", "property": "large polarons", "method": {"name": "r²SCAN, by Fröhlich's model and Feynman's solution of it, from the band masses, the Born charges and the vibrations at Γ", "program": "dft", "known_error": "In our tests on six simple semiconductors and halides, the electrons' coupling lay within 20% of the value that follows from measurements in five (listed by Devreese, arXiv:cond-mat/0004497) and was half of it in CuCl (whose measured phonon we took from memory), and holes, edges of d or f bands and compounds of Pb, Bi or Po weren't tested."}, "notes": ["Masses are in electron masses, at the polar phonons' energy from each band edge, and α is the Fröhlich coupling. The model leaves out short-range forces, which can trap a carrier whatever its α.", "Here k is in the reciprocal vectors of the cell that is given."], "caution": "Some of these results are doubtful; see the notes after them.", "structure": {"cell": {"a": 3.7, "b": 4.05, "c": 13.061}, "sites": [["Ba", "2a", 0, 0, 0], ["Sr", "2a", 0, 0, 0.2926], ["Pd", "2a", 0, 0, 0.6457], ["O", "2a", 0, 0, 0.486], ["O", "2a", 0, 0, 0.8016], ["O", "2b", 0, 0.5, 0.6596]], "relaxed_in": "r²SCAN", "starting_structure": "a calculated one, made by putting other elements into a structure from the Materials Project or the Crystallography Open Database and relaxing it with the learned potential PET-OMat"}, "values": {"electron_frohlich_coupling": 2.63, "electron_polaron_binding_meV": 103, "electron_polaron_mass_m_e": 1.2, "hole_frohlich_coupling": 4.34, "hole_polaron_binding_meV": 186, "hole_polaron_mass_m_e": null, "mean_longitudinal_polar_phonon_meV": 38}, "ground_state": {"method": "r²SCAN", "program": "dft", "energy_above_hull_meV_per_atom": 15, "magnetic_order": "none"}, "notes_on_the_results": {"notes": ["ε∞ is 5.39 and ε₀ is 16.8, and 1/ε∞ − 1/ε₀, as a mean over directions, is 0.127. The longitudinal polar modes that screen most lie between 13 and 77 meV. One mean stands for them only roughly.", "Electrons, at the zone-boundary point k = (0, 0, 1): the conductivity mass is 0.48, and α uses ⟨√m⟩² = 0.94. Summed over the polar modes, α is 2.63, and with a mean phonon of 38 meV the length √(ħ/2mω) is 10.4 Å. The polaron is bound by 103 meV, and its mass is 1.2. With the band's anisotropy, the coupling adds to the polaron's mass, to first order, as α = 4.36 would in a round band. By direction and band, the masses run from about 0.17 to 5.4 or more, so one mass stands for them only roughly.", "Holes, at the zone-boundary point k = (0.5, 0.5, 0): the conductivity mass is 2.2, and α uses ⟨√m⟩² = 3.1. Summed over the polar modes, α is 4.34, and with a mean phonon of 40 meV the length √(ħ/2mω) is 5.5 Å. The polaron is bound by 186 meV, and its mass is 13. With the band's anisotropy, the coupling adds to the polaron's mass, to first order, as α = 6.11 would in a round band. By direction and band, the masses run from about 1.1 to 63 or more, so one mass stands for them only roughly. The polaron's mass counts as no value, since at so strong a coupling it rises steeply with any error in α, and the carrier may trap itself. Another valley at the zone-boundary point k = (0, 0.5, 0.5), 0.10 eV further from the gap, is left out.", "Each band within 0.12 eV of an edge is calculated out to 0.4 Å⁻¹ from it, and interpolated smoothly between the calculated directions. The conductivity mass is from the carriers' mean squared speed in those bands, by Boltzmann's weights. Their kT is set to two fifths of the phonons' energy, so that a parabolic band's current would be carried at that energy.", "For the coupling and the range of masses, a band is taken as a parabola in each direction, which understates α and the polaron's mass where it flattens further out. Where it doesn't reach the phonons' energy, the parabola is fitted where it comes nearest to that, and is rough. In the coupling, a split-off band counts by its Boltzmann factor at 300 K, or is left out if it's over 0.04 eV away and flat in some direction. A polaron's mass is the conductivity mass times the factor that Feynman's whole solution gives for the ellipsoid that best fits its band.", "With so narrow a calculated gap, ε∞ and a light band's mass can be far off, and the polarons' values with them.", "The remaining notes are on the crystal's structure and ground state.", "In our tests on compounds of Rh, Ir, Pd, Pt or Au with oxygen or a halogen, so narrow a gap in r²SCAN was typically 45 to 65% narrower than HSE06's, which may itself be too wide."]}, "run_times": {"this_property": ["r²SCAN DFPT Γ-point phonons, permittivity and Born charges with their ground state (6 atoms, 240 k-points, further k-points of its own for the field's response): 41 s on 16 vCPUs (AMD EPYC).", "r²SCAN single point with band energies, 5 runs (6 atoms, 240 k-points): from 4 s (bands at 16 k-points) to 8 s (bands at 91 k-points) on 4 vCPUs (AMD EPYC), summing to 29 s.", "r²SCAN single point with band energies, 2 runs (6 atoms, 240 k-points): 19 s (bands at 11 k-points) and 28 s (bands at 169 k-points) on 4 vCPUs (Intel Xeon).", "Together these used 16 vCPU-minutes."]}}